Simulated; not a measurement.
{"formula": "Ba2V4Te3O18", "space_group": "C2/c", "property": "relaxed structure and ground state", "method": {"name": "SCAN", "program": "VASP 6.6.1", "in_general": "The crystal is relaxed with density functional theory in VASP, a plane-wave PAW code, using SCAN, a meta-GGA functional, with spin. DFT starts from a learned potential's guess (PET-MAD or PET-OMat) where that lies near the starting structure, and from the starting structure too where the guess goes far. A few collinear magnetic orders are tried wherever a moment survives, and the relaxation keeps the starting symmetry unless such an order lowers it. All this is at 0 K, for perfectly ordered crystals, without zero-point energy, spin–orbit coupling, a Hubbard U or long-range dispersion forces. VASP gives the energies, forces and stresses, and our own optimiser moves the atoms and the cell, with the stress corrected for the finite cutoff."}, "structure": {"cell": {"a": 19.84, "b": 5.625, "c": 14.777, "beta": 99.13}, "sites": [["Ba", "8f", 0.1646, 0.0736, 0.2932], ["V", "8f", 0.0167, 0.1012, 0.1006], ["V", "8f", 0.226, 0.0233, 0.0872], ["Te", "4e", 0, 0.6306, 0.25], ["Te", "8f", 0.1103, 0.4021, 0.9683], ["O", "8f", 0.0256, 0.1837, 0.9819], ["O", "8f", 0.0442, 0.1441, 0.6852], ["O", "8f", 0.0546, 0.2212, 0.3769], ["O", "8f", 0.0791, 0.28, 0.1481], ["O", "8f", 0.0914, 0.3182, 0.8429], ["O", "8f", 0.1669, 0.1227, 0.9867], ["O", "8f", 0.195, 0.1914, 0.6426], ["O", "8f", 0.1946, 0.4197, 0.4371], ["O", "8f", 0.2375, 0.2477, 0.1596]], "relaxed_in": "SCAN", "starting_structure": "a measured one from the Crystallography Open Database", "before_relaxation": {"space_group": "C2/c", "cell": {"a": 19.81, "b": 5.619, "c": 14.817, "beta": 98.87}, "sites": [["Ba", "8f", 0.164, 0.0646, 0.2953], ["V", "8f", 0.0176, 0.0934, 0.1012], ["V", "8f", 0.2258, 0.0166, 0.0868], ["Te", "4e", 0, 0.6253, 0.25], ["Te", "8f", 0.1101, 0.3997, 0.9691], ["O", "8f", 0.0253, 0.1855, 0.9816], ["O", "8f", 0.0456, 0.155, 0.6861], ["O", "8f", 0.0528, 0.2106, 0.3734], ["O", "8f", 0.0802, 0.2718, 0.1486], ["O", "8f", 0.0906, 0.3262, 0.8438], ["O", "8f", 0.1667, 0.1241, 0.9864], ["O", "8f", 0.1944, 0.2002, 0.6409], ["O", "8f", 0.1944, 0.4144, 0.4371], ["O", "8f", 0.237, 0.2387, 0.1606]]}}, "values": {"volume_Å3_per_atom": 15.08, "density_g_per_cm3": 4.69, "formation_energy_eV_per_atom": -2.294, "band_gap_eV": 3.16, "least_direct_gap_eV": 3.21, "magnetic_order": "none"}, "measured": ["Measured at an unlisted temperature: a = 19.810 Å, b = 5.619 Å, c = 14.817 Å and β = 98.87° (Liang et al., Journal of Solid State Chemistry, 2017; COD 1560485). The relaxed volume is 0.1% smaller. In the measured cell, the relaxed fractional coordinates put every atom within 0.09 Å of its measured place."], "notes_on_the_results": {"notes": ["Relaxed Ba₂V₄Te₃O₁₈: space group C2/c, 54 atoms in the primitive cell, 15.08 Å³ per atom, 4.69 g/cm³", "Neighbours: Ba has 10 O at 2.68 to 3.09 Å. V1 has 5 O at 1.65 to 2.11 Å [VO₅ square pyramid]. V2 has 4 O at 1.63 to 1.83 Å [VO₄ tetrahedron, uneven bonds, angles 105 to 114°]. Te1 has 4 O (2 at 1.89 and 2 at 2.11 Å, the nearest two 96° apart). Te2 has 4 O at 1.89 to 2.12 Å. O1 has 2 V at 1.85 and 2.11 Å and 1 Te at 2.12 Å. O2, O6 and O8 have 1 V at 1.77 to 1.88 Å, 1 Te at 1.89 to 2.06 Å (V–O–Te 130 to 136°) and 1 Ba at 2.87 to 3.06 Å. O3 and O4 have 1 V at 1.65 to 1.66 Å and 1 Ba at 2.77 to 2.80 Å. O5 has 2 Te at 1.89 and 2.11 Å (128° apart) and 1 Ba at 2.80 Å. O7 and O9 have 1 V at 1.63 to 1.65 Å and 2 Ba at 2.68 to 3.09 Å. The shortest V–V distance is 3.15 Å and Ba–V 3.47 Å.", "DFT ends in this structure both from the starting structure and from a learned potential's guess.", "Formation energy: −2.294 eV per atom, from bcc Ba (space group Im-3m), bcc V (space group Im-3m, ferromagnetic in SCAN, unlike the real metal), trigonal Te (space group P3_121) and O₂ molecules.", "Magnetism: no moments survive from a start with parallel spins.", "Band gap (SCAN): 3.16 eV, indirect, from the zone-boundary point k = (0.5, 0.5, 0) to a point near k = (0, 0.14, 0). The least direct gap is 3.21 eV, at the zone-boundary point k = (0.5, 0.5, 0). Here k is in the reciprocal axes of the conventional cell."]}, "run_times": {"this_calculation": ["The learned potential PET-OMat, first guess at the structure, which DFT may not use (54 atoms): 11 s on 4 vCPUs (Intel Xeon).", "VASP, SCAN single point, 3 runs (54 atoms): from 22 min (10 k-points, spin-polarised, light settings) to 53 min (36 k-points) on 16 vCPUs (AMD EPYC), summing to 97 min.", "The learned potential PET-OMat, finite-difference Hessian to precondition DFT's relaxation, 2 runs (54 atoms): 15 to 19 s each on 4 vCPUs (Intel Xeon).", "VASP, SCAN relaxation (54 atoms, 10 k-points, 9 steps): 61 min on 32 vCPUs (AMD EPYC).", "VASP, SCAN relaxation (54 atoms, 9 k-points, 6 steps): 89 min on 16 vCPUs (AMD EPYC).", "VASP, SCAN single point with band energies (54 atoms, 15 k-points, bands at 78 k-points): 2.8 h on 16 vCPUs (AMD EPYC).", "Together these used 126 vCPU-hours."]}}